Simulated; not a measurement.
{"material": "amorphous SiO₂/largely crystalline HfO₂ with an oxide layer of 75% V and 25% Ca", "family": "dipole layers between amorphous silica and largely crystalline hafnia", "design": {"dopant": "Ca", "codopant": "V", "share": 75}, "added_cations_1e14_per_cm2": {"Ca": 1.81, "V": 5.44}, "method": "Learned potentials made this structure. NEP89 quenched the two films, and PET-MAD relaxed them, and then, with every mass set to 25 u, melted the middle of the stack at 5000 K, held it at 3200 K for 4.5 ps, cooled it to 1400 K in 9 ps and then to 100 K, and relaxed it. r²SCAN at 500 eV (PAW, Γ point, dipole correction) then relaxed it for up to 12 steps, towards 0.12 eV/Å. Atoms tagged 0 stayed where the potentials put them, and those tagged 2 moved as one body. The undoped stacks' and crystalline oxides' values were calculated beforehand in the DFT code, with the same PAW files. A threshold shift is the vacuum step of a blank, which is the same stack with a layer of HfO₂, less this stack's.", "check_against_measurements": "This method missed its check: for six elements, differences between mean shifts were 0.32 V off, where 0.25 was allowed and predicting no change gives 0.44. That supports a large change's direction, and not its size. The other quantities are unchecked. No measured shift was compared for Ca. No measured shift was compared for V.", "limits": "There is no silicon channel, gate metal or fixed charge, and the layer was put at the interface by hand. The potentials have no explicit long-range electrostatics. PET-MAD's energies favour large dipoles more than r²SCAN's do, so it probably exaggerates differences between layers. The slab's free faces can set its gap. The melt's height is fixed by an assumed volume for each oxide, which the added thickness mostly repeats.", "note": "This is one small glass. Its step scatters from glass to glass by 0.6 to 1.2 V, depending on the layer, so only the mean of many is a prediction. A state's shares are as the DFT code divides it among the atoms, and another division would give other shares.", "zero_of_the_shifts": "The blank only adds HfO₂ to HfO₂, which should shift nothing, yet its vacuum step lies 0.26 ± 0.05 V from that of the stack with no layer, for an unknown cause. So the zero of these shifts is unsure by about that much, and those from the blank were mostly more negative than the measured ones.", "threshold_shift_of_all_cells_V": {"mean": -0.392, "standard_error": 0.072, "cells": 125, "mean_from_the_stack_with_no_layer": -0.116}, "r2SCAN": {"vacuum_step_hafnia_less_silica_eV": 0.05, "slab_gap_eV": 1.839, "highest_filled_state_shares": {"O": 0.96, "Si": 0.0, "Hf": 0.04, "V": 0.0, "Ca": 0.0}, "lowest_empty_state_shares": {"O": 0.25, "Si": 0.0, "Hf": 0.03, "V": 0.72, "Ca": 0.0}, "threshold_shift_V": -1.439, "largest_force_left_eV_per_angstrom": 0.217, "dopants": {"Ca": {"effective_coordination_number": 3.88, "oxygen_bond_angstrom": 2.258, "share_of_its_oxygens_on_Si": 0.0, "share_of_its_oxygens_on_Hf": 0.56}, "V": {"effective_coordination_number": 3.86, "oxygen_bond_angstrom": 1.711, "share_of_its_oxygens_on_Si": 0.09, "share_of_its_oxygens_on_Hf": 0.65}}, "Si_O_Si_bridges": 47, "oxygens_on_one_Si": 2, "O_O_bonds": 0}, "structure_from_the_learned_potentials": {"cell_angstrom": [10.5, 10.5, 30.0], "elements": "O O O Si O O Si Si O O O O O O Si O O Si Si O O O Si O O Si Si Si Si O O O Si Si O O O O O O O O O Si O Si O O O O O O Si Si Si O Si O Si O Si O O Si O Si Si O O O O O O O Hf O O O Hf O O O Hf O O O O Hf Hf Hf O Hf Hf Hf O Hf Hf O Hf O Hf Hf O O O Hf Hf O O O O O Hf O O O Hf O O O Hf Hf O Hf O Hf Hf O O O O O O O O O Hf O O O O O O O V O V V O O O V V O O O V O O O O O O Ca O Ca O O O", "tags": "0010101110110011100001100000111101010111100011001100110001111111000011002121222112111212221121211121112122122111121222122221211111122211222212121111111111111111111111111", "positions_angstrom": [[1.993, 1.491, 9.016], [4.124, 2.274, 7.619], [1.616, 9.532, 12.231], [9.264, 4.665, 6.095], [8.595, 8.935, 10.179], [5.684, 2.677, 5.588], [4.718, 10.057, 9.667], [3.805, 4.089, 11.268], [8.178, 0.976, 10.399], [8.797, 4.752, 7.65], [7.232, 8.498, 12.393], [0.945, 5.721, 9.823], [2.145, 7.383, 8.08], [10.11, 0.345, 8.772], [6.457, 5.436, 10.662], [9.79, 8.427, 12.664], [3.541, 3.636, 9.764], [0.971, 0.713, 8.009], [4.201, 2.12, 6.014], [4.209, 0.537, 5.652], [8.827, 8.846, 6.105], [4.216, 2.838, 12.185], [8.688, 10.344, 9.351], [0.707, 1.694, 6.726], [6.186, 9.282, 6.084], [2.077, 8.446, 6.847], [9.853, 7.606, 6.415], [4.667, 9.713, 6.472], [4.835, 1.396, 11.842], [3.587, 8.203, 13.126], [7.65, 4.979, 11.678], [6.594, 4.581, 9.289], [0.854, 7.152, 9.044], [8.898, 3.983, 11.415], [7.365, 2.613, 7.719], [4.996, 5.198, 11.321], [4.688, 10.034, 8.061], [3.58, 9.217, 10.504], [1.193, 6.839, 12.189], [0.654, 8.289, 10.188], [3.992, 0.256, 12.613], [10.065, 7.369, 8.041], [2.804, 2.816, 5.441], [7.881, 3.848, 8.636], [4.686, 1.088, 10.24], [7.949, 1.294, 11.971], [1.689, 9.894, 7.451], [1.978, 3.761, 7.718], [10.306, 4.592, 11.954], [6.71, 6.969, 10.293], [3.549, 8.567, 6.171], [7.71, 10.076, 8.108], [3.234, 9.422, 12.096], [1.1, 5.448, 11.421], [2.926, 2.761, 8.586], [8.186, 3.61, 5.422], [1.425, 3.113, 6.332], [6.093, 9.461, 10.225], [8.475, 9.143, 13.242], [8.732, 2.679, 12.364], [7.168, 8.426, 10.779], [4.233, 4.704, 17.242], [6.382, 1.428, 12.269], [0.637, 8.314, 11.817], [9.304, 6.249, 5.678], [7.235, 2.443, 6.096], [7.643, 9.903, 6.497], [7.726, 0.898, 5.806], [8.904, 3.537, 9.869], [2.422, 4.652, 11.863], [0.268, 4.088, 5.762], [0.856, 7.983, 5.863], [8.398, 4.779, 24.525], [1.366, 9.569, 19.389], [1.854, 3.026, 24.15], [1.205, 7.559, 14.683], [8.396, 1.279, 24.521], [0.382, 10.027, 22.764], [9.769, 8.276, 23.051], [4.06, 2.783, 18.719], [6.136, 1.573, 16.955], [0.38, 3.028, 22.762], [5.389, 1.189, 18.755], [2.581, 9.753, 15.474], [5.941, 6.467, 18.422], [3.105, 10.034, 22.566], [3.48, 7.084, 15.735], [1.854, 10.027, 24.152], [1.855, 6.525, 24.145], [7.105, 6.526, 24.153], [0.571, 8.067, 17.354], [2.909, 2.948, 20.432], [4.521, 8.279, 23.048], [3.061, 10.116, 20.461], [3.149, 8.279, 24.518], [8.214, 9.844, 20.5], [8.564, 6.499, 20.47], [6.549, 2.649, 19.585], [7.101, 3.026, 24.15], [8.412, 2.536, 15.546], [8.357, 3.203, 20.351], [2.562, 3.688, 17.196], [0.706, 1.278, 24.578], [7.315, 4.999, 19.938], [3.149, 4.776, 24.516], [9.768, 1.277, 23.05], [0.237, 1.309, 19.103], [5.957, 8.28, 24.578], [5.63, 3.026, 22.76], [4.279, 1.248, 20.835], [9.28, 1.197, 20.853], [2.91, 2.015, 16.099], [0.692, 6.258, 16.191], [3.107, 6.528, 22.562], [8.212, 8.969, 14.807], [5.633, 6.528, 22.763], [4.516, 1.276, 23.05], [0.708, 4.78, 24.575], [8.985, 7.03, 18.568], [8.356, 10.027, 22.567], [7.104, 10.027, 24.15], [9.766, 4.777, 23.051], [8.399, 8.277, 24.523], [5.488, 4.486, 19.027], [0.708, 8.274, 24.576], [7.675, 6.278, 17.233], [5.461, 8.296, 19.248], [0.737, 0.763, 17.161], [1.575, 2.859, 18.73], [9.333, 5.814, 16.06], [7.006, 4.355, 17.216], [8.355, 6.527, 22.567], [0.383, 6.526, 22.756], [5.956, 4.777, 24.575], [1.685, 1.261, 20.618], [9.58, 4.774, 20.962], [4.52, 4.777, 23.046], [5.955, 1.276, 24.576], [3.102, 3.022, 22.563], [3.147, 1.278, 24.526], [2.009, 4.799, 20.493], [8.352, 3.03, 22.566], [7.065, 7.991, 20.451], [5.635, 10.028, 22.757], [2.081, 6.138, 19.483], [6.648, 6.776, 15.484], [1.738, 0.808, 15.794], [6.668, 8.539, 15.648], [9.399, 2.71, 18.796], [6.551, 10.256, 19.533], [5.34, 9.219, 15.084], [6.905, 2.909, 16.114], [2.784, 8.193, 14.756], [0.843, 1.34, 14.517], [1.582, 5.507, 17.894], [0.758, 7.125, 19.898], [0.099, 8.527, 18.883], [3.512, 6.949, 19.234], [4.532, 4.426, 20.756], [9.542, 8.358, 20.927], [4.145, 10.001, 18.723], [9.428, 9.914, 18.831], [8.628, 0.215, 12.92], [4.93, 5.36, 15.271], [6.796, 8.584, 17.352], [10.191, 3.255, 14.515], [1.402, 4.45, 15.596], [5.964, 3.425, 14.849], [4.36, 8.596, 20.933]]}, "structure_after_r2SCAN": {"cell_angstrom": [10.5, 10.5, 30.0], "elements": "O O O Si O O Si Si O O O O O O Si O O Si Si O O O Si O O Si Si Si Si O O O Si Si O O O O O O O O O Si O Si O O O O O O Si Si Si O Si O Si O Si O O Si O Si Si O O O O O O O Hf O O O Hf O O O Hf O O O O Hf Hf Hf O Hf Hf Hf O Hf Hf O Hf O Hf Hf O O O Hf Hf O O O O O Hf O O O Hf O O O Hf Hf O Hf O Hf Hf O O O O O O O O O Hf O O O O O O O V O V V O O O V V O O O V O O O O O O Ca O Ca O O O", "tags": "0010101110110011100001100000111101010111100011001100110001111111000011002121222112111212221121211121112122122111121222122221211111122211222212121111111111111111111111111", "positions_angstrom": [[1.993, 1.491, 9.016], [4.124, 2.274, 7.619], [1.787, 9.436, 12.295], [9.264, 4.665, 6.095], [8.624, 8.87, 10.144], [5.684, 2.677, 5.588], [4.78, 10.03, 9.668], [3.797, 4.026, 11.291], [8.208, 0.899, 10.436], [8.797, 4.752, 7.65], [7.342, 8.468, 12.438], [0.964, 5.721, 9.801], [2.145, 7.383, 8.08], [10.11, 0.345, 8.772], [6.442, 5.383, 10.688], [9.905, 8.422, 12.58], [3.558, 3.591, 9.775], [0.971, 0.713, 8.009], [4.201, 2.12, 6.014], [4.209, 0.537, 5.652], [8.827, 8.846, 6.105], [4.232, 2.768, 12.193], [8.7, 10.302, 9.358], [0.707, 1.694, 6.726], [6.186, 9.282, 6.084], [2.077, 8.446, 6.847], [9.853, 7.606, 6.415], [4.667, 9.713, 6.472], [4.909, 1.344, 11.86], [3.849, 8.012, 12.955], [7.582, 4.85, 11.722], [6.593, 4.589, 9.277], [0.854, 7.152, 9.044], [8.897, 3.94, 11.439], [7.365, 2.613, 7.719], [4.966, 5.154, 11.306], [4.688, 10.034, 8.061], [3.632, 9.19, 10.472], [1.313, 6.809, 12.159], [0.73, 8.307, 10.175], [4.144, 0.144, 12.631], [10.065, 7.369, 8.041], [2.804, 2.816, 5.441], [7.881, 3.848, 8.636], [4.762, 1.053, 10.253], [8.019, 1.251, 12.01], [1.689, 9.894, 7.451], [1.978, 3.761, 7.718], [10.261, 4.673, 11.884], [6.751, 6.92, 10.38], [3.549, 8.567, 6.171], [7.71, 10.076, 8.108], [3.391, 9.313, 12.092], [1.108, 5.423, 11.4], [2.926, 2.761, 8.586], [8.186, 3.61, 5.422], [1.425, 3.113, 6.332], [6.138, 9.402, 10.242], [8.618, 9.089, 13.261], [8.826, 2.616, 12.344], [7.222, 8.384, 10.823], [5.08, 4.235, 17.524], [6.45, 1.425, 12.286], [0.772, 8.287, 11.8], [9.304, 6.249, 5.678], [7.235, 2.443, 6.096], [7.643, 9.903, 6.497], [7.726, 0.898, 5.806], [8.884, 3.521, 9.871], [2.378, 4.541, 11.842], [0.268, 4.088, 5.762], [0.856, 7.983, 5.863], [9.416, 4.218, 24.729], [2.369, 8.886, 19.692], [2.872, 2.465, 24.353], [1.763, 6.914, 14.82], [9.413, 0.718, 24.724], [1.4, 9.466, 22.967], [10.786, 7.715, 23.254], [5.045, 2.251, 18.92], [6.939, 0.965, 17.144], [1.398, 2.467, 22.966], [6.358, 0.642, 19.023], [3.247, 9.13, 15.462], [6.803, 5.949, 18.582], [4.123, 9.473, 22.77], [4.22, 6.464, 15.351], [2.872, 9.466, 24.355], [2.872, 5.964, 24.348], [8.123, 5.965, 24.356], [1.631, 7.508, 17.555], [3.907, 2.372, 20.65], [5.538, 7.718, 23.251], [4.064, 9.523, 20.687], [4.166, 7.718, 24.721], [9.218, 9.289, 20.715], [9.7, 5.976, 20.65], [7.546, 2.167, 19.77], [8.119, 2.465, 24.353], [8.951, 1.963, 15.46], [9.384, 2.637, 20.476], [3.506, 3.097, 17.401], [1.723, 0.717, 24.781], [8.549, 4.53, 19.629], [4.166, 4.215, 24.719], [10.786, 0.716, 23.254], [1.234, 0.716, 19.337], [6.975, 7.72, 24.781], [6.648, 2.465, 22.963], [5.286, 0.693, 21.028], [10.285, 0.667, 21.026], [3.799, 1.385, 16.314], [1.585, 5.649, 16.465], [4.125, 5.967, 22.765], [8.625, 8.815, 14.83], [6.651, 5.968, 22.967], [5.534, 0.715, 23.253], [1.725, 4.219, 24.779], [10.024, 6.601, 18.72], [9.374, 9.466, 22.77], [8.121, 9.466, 24.353], [10.784, 4.216, 23.254], [9.416, 7.716, 24.727], [6.434, 3.956, 19.191], [1.725, 7.713, 24.78], [8.648, 5.637, 17.607], [6.471, 7.763, 19.469], [1.704, 0.114, 17.415], [2.56, 2.26, 18.944], [10.278, 4.991, 16.418], [7.734, 3.777, 17.225], [9.373, 5.966, 22.771], [1.401, 5.965, 22.959], [6.974, 4.216, 24.778], [2.696, 0.671, 20.826], [10.531, 4.191, 21.161], [5.537, 4.216, 23.249], [6.972, 0.715, 24.78], [4.119, 2.462, 22.766], [4.165, 0.718, 24.729], [3.01, 4.201, 20.744], [9.37, 2.47, 22.769], [8.125, 7.401, 20.601], [6.652, 9.467, 22.96], [3.005, 5.544, 19.725], [7.753, 6.274, 15.827], [2.583, 0.24, 15.976], [7.524, 8.029, 16.018], [10.409, 2.121, 18.926], [7.547, 9.739, 19.804], [6.018, 8.409, 15.687], [7.515, 2.318, 16.196], [3.304, 7.616, 14.637], [1.583, 0.924, 14.86], [2.519, 4.905, 18.135], [1.586, 6.432, 20.09], [1.075, 7.947, 19.066], [4.369, 6.444, 19.486], [5.58, 3.907, 20.95], [10.57, 7.833, 21.132], [5.142, 9.443, 18.951], [10.443, 9.364, 19.04], [8.675, 0.17, 12.976], [5.923, 4.977, 15.648], [7.847, 8.098, 17.691], [10.9, 2.828, 15.145], [2.324, 3.885, 15.851], [6.428, 2.858, 15.063], [5.397, 8.033, 21.151]]}, "run_times": ["melt and quench of 2 cells with the learned potential PET-MAD, 64 runs (169 atoms): 3,159 to 12,857 s each on 4 vCPUs (AMD EPYC, Intel Xeon).", "r²SCAN relaxation, 128 runs (169 atoms): 112 to 1,063 s each on 16 vCPUs (AMD EPYC, Intel Xeon).", "HSE06 single point, 4 runs (169 atoms): 953 to 1,256 s each on 16 vCPUs (AMD EPYC, Intel Xeon)."]}